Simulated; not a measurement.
{"formula": "Y2Au3Al6", "space_group": "P-62m", "property": "optical response and colour of a metal", "method": {"name": "r²SCAN", "program": "dft", "known_error": "In our tests on 21 metals, its reflectance near 633 nm missed the measured one by 4 percentage points in the median, but by 19 to 28 in copper, TiN and AuAl₂, and in an earlier test by 38 in VN."}, "notes": ["The spectrum is that of independent particles, without local fields or spin–orbit coupling. The free electrons' damping isn't calculated, but taken as 0.1 eV. The transitions between bands are smeared by 0.1 eV, and their lifetimes, which would smooth peaks and dips, are left out.", "A reflectance is a flat surface's at normal incidence, and the colour is that of its mirror reflection in daylight. They and ε are means over polarisations. The film is free-standing and has that mean ε, and the sunlight is AM1.5G. The sphere is far smaller than the wavelength, and a value for a range is a mean over photon energy. The dip is the lowest clear local minimum from 390 to 750 nm, and its place is only rough.", "r²SCAN puts the filled d bands of Au too high, so any transitions from them begin too low, in a true metal by some tenths of an eV.", "The lowest plasmon is taken as the first energy at which ε₁ rises through zero with an ε₂ under 2, or under 5 if that zero is sharp. The strongest peak of energy loss can lie far higher. Over 8 eV ε₁ often grazes zero, so the plasmon can be many eV wide, and another zero could have counted. Its energy hasn't been tested against measurement."], "values": {"unscreened_plasma_energy_of_free_electrons_eV": 3.91, "least_unscreened_plasma_energy_over_polarisations_eV": 3.39, "polarisation_of_plasmon_and_onset": "along c", "lowest_plasmon_eV": 14.52, "interband_onset_eV": null, "reflectance_percent": {"450 nm": 51, "550 nm": 49, "633 nm": 46, "650 nm": 46}, "permittivity_at_633_nm": {"ε1": 2.7, "ε2": 15}, "dip_in_reflectance": {"wavelength_nm": 630, "reflectance_percent": 45}, "interband_ε2": {"0.5 eV": 73, "0.75 eV": 46, "1 eV": 38, "1.25 eV": 23, "1.5 eV": 20, "2 eV": 15, "3 eV": 18, "5 eV": 6.8}, "colour_CIELAB": {"L*": 75, "a*": -4, "b*": -3, "C*": 4}, "sunlight_absorbed_by_an_opaque_piece_percent": 43, "daylight_through_a_10_nm_film_percent": 25, "width_of_hyperbolic_range_eV": 0.0, "absorption_of_a_small_sphere_in_water_um2_per_um3": {"400 to 700 nm": 14, "700 to 1350 nm": 6.3}, "mean_interband_ε2_from_800_to_2500_nm": 37}, "structure": {"cell": {"a": 7.727, "c": 4.191}, "sites": [["Y", "2c", "1/3", "2/3", 0], ["Au", "3g", 0.3728, 0, 0.5], ["Al", "3f", 0.1946, 0, 0], ["Al", "3g", 0.6983, 0, 0.5]], "relaxed_in": "r²SCAN", "starting_structure": "a calculated one from the Alexandria database"}, "ground_state": {"method": "r²SCAN", "program": "dft", "energy_above_hull_meV_per_atom": 33, "magnetic_order": "none"}, "notes_on_the_results": {"notes": ["The free electrons' plasma energy is 3.91 eV (3.4 across c and 4.8 along c). The plasmon is given for light polarised along c, where the crystal conducts best. That polarisation's ε₁ first rises through zero at 1.73 eV, but with an ε₂ of 16 that is too damped to count as a plasmon. The lowest zero that is sharp, or has little loss, is the plasmon at 14.52 eV.", "Up to 8 eV, the mean ε₂ of the transitions between bands has a local peak of 20 at 2.4 eV. For light polarised along c, the ε₂ of the transitions between bands is already over 1 at 0.3 eV, the lowest energy that is looked at, so no onset is given. A clear window, in which it stays under 1 just above the plasmon, is looked for only where the plasmon lies under 5 eV.", "At 633 nm, by axis, ε is 4.4 + 12i across c and −0.72 + 21i along c. Depending on the polarisation, it reflects 41% across c and 55% along c, a contrast of 14 points.", "Between 0.5 and 5 eV, a small sphere of it in water absorbs with its most prominent peak at 1.84 eV, where its cross-section for each volume is 12 μm² per μm³ and ε is 0.63 + 13i for the polarisation that absorbs most. By 5 eV that cross-section has risen further, to 73. The sphere's plasmon needs ε₁ near −3.5 and a small ε₂.", "From 2.35 eV to 2.98 eV, ε₁ is negative for one polarisation and positive for another, and that is the widest of several such stretches. But to count as hyperbolic it has to be larger in size than ε₂ in both, and no such range is 0.05 eV wide. Within that stretch it comes nearest at 2.44 eV, where ε is 4.3 + 20i across c and −4.3 + 19i along c."]}, "run_times": {"this_property": ["r²SCAN single point with independent-particle optics (11 atoms, 396 k-points, 124 bands, k·p interpolation between the k-points): 55 s on 4 vCPUs (AMD EPYC)."]}}